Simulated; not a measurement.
{"material": "amorphous Si₆₇B₂₈P₅ oxide", "nominal_atomic_percent": {"B": 9.71, "O": 65.34, "P": 1.73, "Si": 23.22}, "how_its_cells_were_made": "The learned potential PET-MAD-S 1.6 cooled 6 melts of about 102 atoms (starting temperature 4300 to 4500 K) at 120 K/ps, with its pressure corrected to DFT's, to 45% of their starting temperature, and then to 300 K in a few ps. VASP, in r²SCAN+rVV10 without spin, then relaxed each glass's atoms and volume at 0 K. Springs kept the hot anions from pairing. So fast a quench leaves more disorder than a real glass has, and the composition may really crystallise or unmix.", "cell": "Number 2 of 6. One cell's values scatter about the glass's.", "atoms_in_the_cell": {"B": 10, "O": 68, "P": 2, "Si": 24}, "structure": {"method": "A learned potential's quench, last relaxed in r²SCAN+rVV10 by our DFT code.", "cubic_cell_side_angstrom": 11.477, "positions_angstrom": {"B": [[3.85, 0.44, 1.27], [3.9, 9.06, 5.62], [0.49, 0.9, 6.3], [6.07, 5.35, 6.16], [11.17, 7.97, 4.52], [11.38, 6.77, 2.41], [9.54, 1.83, 2.41], [2.81, 1.99, 8.27], [2.2, 5.86, 2.82], [1.9, 9.06, 4.15]], "O": [[0.1, 6.23, 10.37], [8.22, 10.13, 5.95], [8.59, 2.39, 3.22], [9.26, 7.2, 10.97], [6.03, 2.13, 4.12], [2.61, 4.73, 9.96], [0.33, 4.67, 6.41], [4.73, 6.22, 9.81], [10.63, 10.53, 11.3], [0.38, 6.92, 5.24], [9.76, 0.47, 2.41], [5.58, 7.7, 3.06], [9.88, 2.96, 6.96], [5.14, 8.51, 5.55], [8.35, 7.49, 8.44], [10.63, 7.4, 3.29], [3.79, 10.22, 6.36], [8.51, 9.5, 10.07], [3.16, 0.79, 7.81], [3.22, 3.17, 7.78], [2.8, 8.51, 5.05], [10.64, 0.62, 6.08], [3.55, 6.01, 2.78], [7.03, 5.72, 7.02], [0.19, 6.92, 7.88], [8.34, 10.16, 1.17], [8.0, 2.8, 9.88], [10.8, 6.07, 1.38], [3.63, 3.07, 3.51], [9.61, 6.05, 6.52], [2.32, 7.28, 9.43], [2.13, 2.13, 9.63], [7.38, 0.09, 3.36], [2.82, 4.34, 5.44], [8.41, 0.45, 10.79], [3.36, 5.72, 7.61], [2.53, 9.7, 3.08], [10.44, 1.93, 10.34], [0.66, 3.64, 11.36], [3.45, 1.3, 0.24], [1.32, 6.81, 2.43], [9.01, 0.94, 8.23], [8.12, 1.49, 5.66], [1.68, 4.65, 3.26], [3.66, 8.09, 1.22], [5.4, 6.2, 0.9], [6.73, 7.65, 10.56], [7.63, 7.95, 4.78], [0.28, 8.83, 9.74], [4.39, 0.85, 2.45], [0.83, 2.03, 7.07], [3.64, 10.62, 0.98], [9.51, 4.61, 11.16], [5.26, 4.28, 6.5], [3.87, 1.04, 5.15], [0.29, 3.84, 8.78], [1.36, 9.29, 0.68], [1.49, 0.05, 5.95], [0.88, 1.26, 0.5], [1.32, 2.48, 4.44], [9.03, 9.58, 3.56], [5.83, 6.02, 5.01], [0.58, 9.06, 4.22], [10.26, 2.6, 1.54], [1.64, 11.05, 10.25], [6.91, 5.02, 10.61], [8.83, 4.98, 8.74], [10.04, 8.44, 5.4]], "P": [[2.29, 3.55, 4.19], [8.72, 9.11, 5.03]], "Si": [[7.53, 1.52, 4.14], [1.37, 3.75, 9.93], [8.21, 7.94, 9.98], [6.06, 7.58, 4.6], [10.3, 6.03, 11.36], [9.01, 10.49, 11.22], [3.08, 0.17, 6.27], [11.18, 2.36, 0.25], [8.29, 4.36, 10.12], [4.56, 7.01, 2.01], [2.07, 0.96, 10.93], [8.46, 6.09, 7.63], [8.61, 10.81, 2.63], [5.94, 6.28, 10.87], [0.7, 7.32, 9.33], [3.28, 6.01, 9.2], [4.49, 1.71, 3.81], [8.97, 1.53, 9.74], [2.75, 9.38, 1.53], [0.6, 9.92, 10.88], [11.23, 6.2, 6.49], [11.4, 3.38, 7.26], [3.68, 4.36, 6.79], [9.35, 1.42, 6.7]]}}, "density": {"method": "The volume that VASP's r²SCAN+rVV10 gave after the learned potential's quench.", "known_error": "It was 4% from the measured density (root mean square) in 45 oxide glasses and dense films.", "g_per_cm3": 2.12}, "thermal_conductivity": {"method": "Calculated by the harmonic theory of Allen and Feldman, in r²SCAN+rVV10 without spin, by our plane-wave PAW DFT code. That relaxed the cell's atoms again at its volume, to 0.003 eV/Å, and found its force constants by perturbation theory, at 500 eV and Γ. They were interpolated to 4×4×4 wavevectors, with the long-ranged forces of the Born charges. A mode's diffusivity sums its couplings to the others by the heat flux, and we gave that sum's delta function a Gaussian's standard deviation of 1.6 meV, which is four spacings of the lower half of the modes. The modes have Bose–Einstein statistics, and the structure is frozen at every temperature. Anharmonicity, the long free paths of sound waves, any electrons' heat and a film's interfaces are left out.", "known_error": "It usually reads low, and it failed its check on films. For about 55 bulk oxide glasses at room temperature, it gave a median 0.8 of the measured value, and 0.65 to 1.1 for eight in ten. About a quarter of those were measured as diffusivities, which we multiplied by our own heat capacities. For 19 oxide and nitride films the median was 0.8 too, but that range was 0.5 to 1.6, and it predicted the changes between one laboratory's films no better than assuming none. In–Zn and In–Ga–Zn oxides read 0.45 to 0.75, and no oxide of Hf or Zr could be checked. Other temperatures are nearly unchecked, and the cold values can be much lower still, as Si₃N₄'s was at 100 K.", "at_300_k_w_per_m_k": 0.772, "along_x_y_and_z_at_300_k_w_per_m_k": [0.891, 0.649, 0.775], "by_temperature_w_per_m_k": {"100 K": 0.38, "150 K": 0.526, "200 K": 0.632, "250 K": 0.711, "300 K": 0.772, "400 K": 0.858, "500 K": 0.914, "600 K": 0.952}}, "dielectric_response": {"method": "Perturbation theory in r²SCAN+rVV10 by our DFT code, on a shifted 2×2×2 mesh, with the ions' part from the harmonic modes at Γ. One soft mode can dominate that part in a cell.", "known_error": "These weren't themselves checked against measurements. In 356 oxide cells both constants were a median 2% above those of a method in VASP, whose static constant erred by about 25% against measured oxides. That one was 1.6 to 1.8 times too high for five of nine films with much La or Zr, and only 0.4 to 0.6 of the four highest measured constants, those of Nb₂O₅, SrTa₂O₆, LaLuO₃ and a bismuth borate.", "electronic_dielectric_constant": 2.13, "static_dielectric_constant": 3.8, "mean_born_charges_e": {"B": 2.29, "O": -1.58, "P": 3.43, "Si": 3.23}}, "run_times": ["r²SCAN+rVV10 relaxation, perturbation theory with a field and Allen–Feldman sums in our DFT code (104 atoms): 414 s on 16 vCPUs (AMD EPYC)."]}